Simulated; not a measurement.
{"material": "Lu₃Si₅ on O-terminated diamond(001)", "family": "contacts to diamond", "design": {"semiconductor": "diamond", "face": "(001)", "contact": "Lu3Si5", "termination": "O"}, "name": "Lu₃Si₅ on O-terminated diamond(001)", "semiconductor": "diamond", "semiconductor_face": "(001)", "contact": "Lu3Si5", "contact_structure": "AlB₂ type with ordered vacancies", "contact_space_group": "P-62m", "spin": "none, so any magnetic order is left out", "terminating_element": "O", "segregated_element": null, "method": "Periodic cells of alternating semiconductor and contact, each with two interfaces and its own orientation of the contact, which takes the strain. The learned potential PET-MAD chose each cell's endings and arrangement. Our DFT code then relaxed all but the semiconductor's middle in r²SCAN (PAW, 480 eV). A barrier joins r²SCAN's Fermi level to the bulk's HSE06 band edges through the electrostatic potential in that middle, with spin–orbit coupling in the valence edge. It and the interface energy are means of the cell's two interfaces. The interface energy is against the bulk semiconductor and the strained contact, whose strain energy is the learned potential's, at the chemical potentials given, which are in the middle of any range that is left free, and against the pure element for any added atoms. That with no reservoir has each cell at the potentials that favour it least, of those that the two crystals allow. A relaxation has settled once its forces are under 0.12 eV/Å and the next step promises under 0.03 eV, or once they are under 0.35 eV/Å and two steps have gained under 0.03 eV.", "check_against_measurements": {"summary": "This method failed its comparison with measurements on such contacts. Against published hole barriers of 38 contacts on bare or terminated diamond, it was 0.62 eV off (root mean square), and 0.31 eV too high on average. The difference between two contacts or terminations was 0.66 eV off, which ties with the 0.67 eV of predicting none. Compounds and interface energies are unchecked. That comparison came before terminated faces were made to keep their order, and a rerun of most of those cases was no better. The calculated gap is 5.30 eV, against a measured 5.47 (as quoted by Baumann and Nemanich, Journal of Applied Physics 83, 2072, 1998). So these values are this method's, and aren't known to be a real contact's.", "properties": {}}, "known_limit": "Where our DFT code holds a lanthanide's 4f shell in the core, it uses pslibrary's PAW files with an added f projector. That projector was set by agreement with VASP, so a repeat in VASP isn't wholly independent.", "notes": ["with one cell, the barrier is that of the arrangement found, and another search could give a different one", "the interface energy includes the added atoms' binding, against their own gas or crystal, so it can be negative", "the 4f electrons of Lu are held in the core, as for a trivalent atom", "every interface is clean and at 0 K; the search lets the outer 3 to 4 Å of each crystal mix, which for a reactive metal can take up most or all of the contact, as that may be only 11 Å thick", "the search is short and can miss the lowest arrangement, and the barriers have no image lowering or band bending", "the k-mesh is shifted to leave out the zone's centre, so states at a band's very edge aren't sampled; a negative barrier means that the Fermi level lies in the band, and its size is rough", "VASP supplied the band edges' small steps from the k-mesh to the true extrema, and the spin–orbit shift", "each face has one terminating atom for each of its outer atoms, and the search favoured arrangements that keep that layer on it under the contact"], "electron_barrier_eV": 3.19, "hole_barrier_eV": 2.11, "hse06_band_gap_eV": 5.3, "interface_energy_J_per_m2": -3.77, "interface_energy_with_no_reservoir_J_per_m2": -3.4, "values_are": "means over the cells", "cells_without_a_result": 0, "barrier_standard_error_eV": 0.52, "barrier_standard_error_is": "from the 0.52 eV by which such a contact's cells usually scatter", "chemical_potentials_against_the_elements_eV": {"C": 0.0, "Lu": -0.87, "Si": -0.52}, "cells": [{"contact_face": "(11-21)", "contact_strains_percent": [3.0, -4.3], "area_angstrom2": 57.1, "formula": "C189Lu18O18Si25", "electron_barrier_eV": 3.19, "hole_barrier_eV": 2.11, "interface_energy_J_per_m2": -3.77, "rough_electron_barriers_at_the_semiconductors_upper_and_lower_faces_from_the_field_in_its_middle_eV": [3.04, 3.33], "k_mesh": [4, 4, 1], "largest_force_eV_per_angstrom": 0.33, "relaxation_settled": true, "thickest_mixed_layer_angstrom": 0.0, "contact_atoms": 43, "contact_atoms_over_3.6_angstrom_from_the_semiconductors": 36, "structure_from_the_learned_potential": {"lattice_angstrom": [[7.553, 0.0, 0.0], [0.0, 7.553, 0.0], [-1.089, -1.222, 36.414]], "species": ["Si", "Si", "Lu", "Lu", "Lu", "Si", "Si", "Si", "Si", "Lu", "Lu", "Lu", "O", "O", "O", "O", "O", "O", "O", "O", "O", "C", "C", "C", "C", "C", "C", "C", "C", "C", "C", "C", "C", "C", "C", "C", "C", "C", "C", "C", "C", "C", "C", "C", "C", "C", "C", "C", "C", "C", "C", "C", "C", "C", "C", "C", "C", "C", "C", "C", "C", "C", "C", "C", "C", "C", "C", "C", "C", "C", "C", "C", "C", "C", "C", "C", "C", "C", "C", "C", "C", "C", "C", "C", "C", "C", "C", "C", "C", "C", "C", "C", "C", "C", "C", "C", "C", "C", "C", "C", "C", "C", "C", "C", "C", "C", "C", "C", "C", "C", "C", "C", "C", "C", "C", "C", "C", "C", "C", "C", "C", "C", "C", "C", "C", "C", "C", "C", "C", "C", "C", "C", "C", "C", "C", "C", "C", "C", "C", "C", "C", "C", "C", "C", "C", "C", "C", "C", "C", "C", "C", "C", "C", "C", "C", "C", "C", "C", "C", "C", "C", "C", "C", "C", "C", "C", "C", "C", "C", "C", "C", "C", "C", "C", "C", "C", "C", "C", "C", "C", "C", "C", "C", "C", "C", "C", "C", "C", "C", "C", "C", "C", "C", "C", "C", "C", "C", "C", "C", "C", "C", "C", "C", "C", "C", "C", "C", "C", "C", "C", "O", "O", "O", "O", "O", "O", "O", "O", "O", "Lu", "Si", "Lu", "Lu", "Si", "Si", "Si", "Si", "Si", "Lu", "Lu", "Lu", "Si", "Si", "Si", "Si", "Si", "Lu", "Lu", "Lu", "Si", "Si", "Si", "Si", "Si", "Lu", "Lu", "Lu", "Si", "Si", "Si"], "cartesian_positions_angstrom": [[5.164, 6.259, -13.844], [2.636, 1.073, -13.86], [2.199, 5.778, -13.607], [4.761, 3.336, -13.586], [7.342, 0.746, -13.555], [1.668, 2.971, -12.938], [7.047, 5.396, -12.826], [4.589, 0.625, -12.675], [3.144, 4.135, -11.636], [2.579, 1.458, -10.562], [5.018, 6.199, -10.44], [0.857, 4.789, -10.106], [1.37, 2.95, -9.356], [3.629, 7.494, -9.334], [6.302, 7.454, -9.307], [6.421, 4.99, -9.251], [3.682, 4.993, -9.232], [6.338, 2.459, -9.224], [3.878, 2.388, -9.174], [1.249, 1.014, -8.728], [1.272, 6.374, -8.702], [1.277, 2.356, -8.143], [6.32, 2.515, -8.036], [6.292, 7.126, -8.0], [3.729, 7.128, -7.98], [3.817, 2.495, -7.965], [3.744, 5.45, -7.957], [6.321, 5.448, -7.941], [1.251, 5.141, -7.921], [1.251, 7.48, -7.877], [0.022, 2.518, -7.198], [2.525, 2.501, -7.188], [5.061, 2.54, -7.165], [5.02, 7.47, -7.154], [5.037, 5.128, -7.131], [2.506, 5.102, -7.095], [0.0, 5.111, -7.088], [7.53, 7.501, -7.075], [2.525, 7.486, -7.062], [5.034, 1.23, -6.282], [0.009, 3.796, -6.272], [5.039, 3.816, -6.268], [2.516, 3.792, -6.272], [7.54, 1.255, -6.254], [2.537, 1.24, -6.246], [5.029, 6.304, -6.167], [2.505, 6.291, -6.131], [0.005, 6.302, -6.138], [6.301, 3.785, -5.37], [3.773, 3.78, -5.371], [1.259, 3.774, -5.364], [1.26, 1.253, -5.356], [3.786, 1.259, -5.358], [6.287, 1.258, -5.367], [3.78, 6.288, -5.294], [6.288, 6.3, -5.301], [1.254, 6.294, -5.28], [3.783, 2.523, -4.466], [6.29, 2.521, -4.469], [1.257, 2.516, -4.466], [6.295, 5.036, -4.446], [3.776, 5.028, -4.444], [6.292, 7.558, -4.446], [3.78, 7.556, -4.446], [1.26, 5.028, -4.44], [1.259, 0.002, -4.434], [0.0, 0.0, -3.561], [0.0, 2.518, -3.561], [0.0, 5.036, -3.561], [2.518, 0.0, -3.561], [2.518, 2.518, -3.561], [2.518, 5.036, -3.561], [5.036, 0.0, -3.561], [5.036, 2.518, -3.561], [5.036, 5.036, -3.561], [0.0, 1.259, -2.67], [0.0, 3.777, -2.67], [0.0, 6.294, -2.67], [2.518, 1.259, -2.67], [2.518, 3.777, -2.67], [2.518, 6.294, -2.67], [5.036, 1.259, -2.67], [5.036, 3.777, -2.67], [5.036, 6.294, -2.67], [1.259, 6.294, -1.78], [1.259, 1.259, -1.78], [1.259, 3.777, -1.78], [3.777, 6.294, -1.78], [3.777, 1.259, -1.78], [3.777, 3.777, -1.78], [6.294, 6.294, -1.78], [6.294, 1.259, -1.78], [6.294, 3.777, -1.78], [1.259, 7.553, -0.89], [1.259, 2.518, -0.89], [1.259, 5.036, -0.89], [3.777, 7.553, -0.89], [3.777, 2.518, -0.89], [3.777, 5.036, -0.89], [6.294, 7.553, -0.89], [6.294, 2.518, -0.89], [6.294, 5.036, -0.89], [2.518, 5.036, 0.0], [2.518, 0.0, 0.0], [2.518, 2.518, 0.0], [5.036, 5.036, 0.0], [5.036, 0.0, 0.0], [5.036, 2.518, 0.0], [7.553, 5.036, 0.0], [7.553, 0.0, 0.0], [7.553, 2.518, 0.0], [2.518, 6.294, 0.89], [2.518, 1.259, 0.89], [2.518, 3.777, 0.89], [5.036, 6.294, 0.89], [5.036, 1.259, 0.89], [5.036, 3.777, 0.89], [7.553, 6.294, 0.89], [7.553, 1.259, 0.89], [7.553, 3.777, 0.89], [3.777, 3.777, 1.78], [3.777, 6.294, 1.78], [3.777, 1.259, 1.78], [6.294, 3.777, 1.78], [6.294, 6.294, 1.78], [6.294, 1.259, 1.78], [1.259, 3.777, 1.78], [1.259, 6.294, 1.78], [1.259, 1.259, 1.78], [3.777, 5.036, 2.67], [3.777, 7.553, 2.67], [3.777, 2.518, 2.67], [6.294, 5.036, 2.67], [6.294, 7.553, 2.67], [6.294, 2.518, 2.67], [1.259, 5.036, 2.67], [1.259, 7.553, 2.67], [1.259, 2.518, 2.67], [5.036, 2.518, 3.561], [5.036, 5.036, 3.561], [5.036, 0.0, 3.561], [7.553, 2.518, 3.561], [7.553, 5.036, 3.561], [7.553, 0.0, 3.561], [2.518, 2.518, 3.561], [2.518, 5.036, 3.561], [2.518, 0.0, 3.561], [5.04, 6.295, 4.448], [-0.004, 3.776, 4.447], [2.515, 1.257, 4.451], [2.519, 3.776, 4.447], [5.035, 3.776, 4.448], [5.031, 1.259, 4.445], [0.001, 1.259, 4.451], [-0.004, 6.293, 4.449], [2.521, 6.297, 4.447], [6.285, 1.259, 5.328], [6.288, 3.777, 5.333], [6.296, 6.293, 5.336], [1.266, 3.775, 5.334], [3.773, 1.262, 5.339], [3.772, 6.294, 5.341], [3.773, 3.774, 5.338], [1.267, 1.265, 5.345], [1.265, 6.296, 5.338], [6.286, 7.553, 6.211], [6.282, 2.517, 6.214], [6.291, 5.035, 6.213], [1.259, 5.03, 6.224], [3.768, 2.514, 6.238], [3.774, 7.553, 6.23], [1.259, 0.006, 6.232], [1.265, 2.525, 6.234], [3.767, 5.038, 6.229], [7.546, 5.025, 7.093], [7.542, 0.016, 7.093], [7.545, 2.519, 7.093], [5.034, 7.541, 7.11], [5.032, 2.514, 7.112], [5.028, 5.05, 7.106], [2.52, 2.52, 7.161], [2.522, 0.005, 7.147], [2.518, 5.041, 7.148], [7.543, 6.292, 7.928], [5.027, 3.804, 7.968], [7.529, 3.745, 7.98], [5.07, 1.214, 7.983], [7.525, 1.305, 7.992], [5.045, 6.304, 8.022], [2.498, 6.302, 8.052], [2.516, 1.258, 8.062], [2.53, 3.786, 8.06], [6.342, 6.312, 8.851], [6.25, 3.766, 8.86], [1.184, 6.296, 8.88], [1.239, 3.801, 8.906], [3.848, 1.259, 8.918], [6.301, 1.26, 8.932], [1.202, 1.26, 8.936], [3.834, 3.778, 8.95], [3.779, 6.288, 8.977], [6.328, 5.044, 9.66], [1.194, 2.547, 9.71], [1.139, 5.054, 9.729], [3.792, 0.015, 9.729], [4.225, 2.491, 9.73], [0.832, 7.536, 9.748], [6.692, 7.553, 9.763], [5.886, 2.528, 9.796], [3.938, 5.025, 9.907], [7.442, 5.015, 10.476], [5.26, 5.085, 10.526], [1.078, 2.612, 10.927], [3.713, 7.532, 10.978], [3.741, 2.439, 11.052], [6.298, 7.521, 11.058], [1.246, 7.443, 11.073], [3.306, 4.922, 11.099], [6.207, 2.651, 11.147], [1.469, 5.377, 11.943], [3.501, 1.181, 12.275], [7.455, 1.212, 12.28], [4.769, 3.876, 12.45], [2.15, 3.007, 13.394], [3.244, 6.758, 13.816], [5.632, 1.639, 14.45], [0.958, 6.575, 14.667], [3.0, 4.58, 14.966], [0.279, 3.779, 15.182], [2.904, 1.404, 15.452], [5.536, 6.378, 15.376], [5.044, 3.581, 15.627], [0.036, 0.945, 15.623], [3.371, 6.788, 17.147], [0.872, 2.297, 17.518], [6.42, 4.325, 17.545], [5.657, 1.556, 17.692], [3.272, 4.069, 17.854], [0.634, 6.705, 17.793], [5.333, 6.28, 18.297], [2.82, 1.212, 18.308], [0.884, 4.337, 19.26], [6.167, 7.681, 20.113], [4.203, 2.072, 20.087], [3.429, 6.862, 20.383], [0.967, 1.788, 20.386], [5.895, 4.438, 20.399], [2.912, 4.017, 20.711], [0.561, 6.368, 20.654], [6.338, 2.297, 22.113]]}, "structure_relaxed_in_r2scan": {"lattice_angstrom": [[7.553, 0.0, 0.0], [0.0, 7.553, 0.0], [-1.216, -1.108, 36.84]], "species": ["Si", "Si", "Lu", "Lu", "Lu", "Si", "Si", "Si", "Si", "Lu", "Lu", "Lu", "O", "O", "O", "O", "O", "O", "O", "O", "O", "C", "C", "C", "C", "C", "C", "C", "C", "C", "C", "C", "C", "C", "C", "C", "C", "C", "C", "C", "C", "C", "C", "C", "C", "C", "C", "C", "C", "C", "C", "C", "C", "C", "C", "C", "C", "C", "C", "C", "C", "C", "C", "C", "C", "C", "C", "C", "C", "C", "C", "C", "C", "C", "C", "C", "C", "C", "C", "C", "C", "C", "C", "C", "C", "C", "C", "C", "C", "C", "C", "C", "C", "C", "C", "C", "C", "C", "C", "C", "C", "C", "C", "C", "C", "C", "C", "C", "C", "C", "C", "C", "C", "C", "C", "C", "C", "C", "C", "C", "C", "C", "C", "C", "C", "C", "C", "C", "C", "C", "C", "C", "C", "C", "C", "C", "C", "C", "C", "C", "C", "C", "C", "C", "C", "C", "C", "C", "C", "C", "C", "C", "C", "C", "C", "C", "C", "C", "C", "C", "C", "C", "C", "C", "C", "C", "C", "C", "C", "C", "C", "C", "C", "C", "C", "C", "C", "C", "C", "C", "C", "C", "C", "C", "C", "C", "C", "C", "C", "C", "C", "C", "C", "C", "C", "C", "C", "C", "C", "C", "C", "C", "C", "C", "C", "C", "C", "C", "C", "C", "O", "O", "O", "O", "O", "O", "O", "O", "O", "Lu", "Si", "Lu", "Lu", "Si", "Si", "Si", "Si", "Si", "Lu", "Lu", "Lu", "Si", "Si", "Si", "Si", "Si", "Lu", "Lu", "Lu", "Si", "Si", "Si", "Si", "Si", "Lu", "Lu", "Lu", "Si", "Si", "Si"], "cartesian_positions_angstrom": [[5.153, 6.207, -14.011], [2.664, 1.133, -14.109], [2.215, 5.775, -13.79], [4.708, 3.254, -13.773], [7.289, 0.729, -13.77], [1.626, 2.878, -12.973], [7.03, 5.411, -12.866], [4.459, 0.49, -12.775], [3.125, 4.09, -11.758], [2.566, 1.439, -10.516], [5.012, 6.176, -10.418], [0.865, 4.776, -10.111], [1.366, 2.951, -9.354], [3.632, 7.5, -9.316], [6.288, 7.454, -9.303], [6.42, 4.984, -9.253], [3.68, 5.012, -9.235], [6.327, 2.438, -9.229], [3.853, 2.381, -9.175], [1.256, 1.011, -8.726], [1.252, 6.368, -8.714], [1.273, 2.357, -8.139], [6.312, 2.502, -8.04], [6.292, 7.114, -8.002], [3.736, 7.132, -7.979], [3.811, 2.502, -7.968], [3.745, 5.446, -7.959], [6.322, 5.432, -7.944], [1.248, 5.132, -7.93], [1.246, 7.473, -7.885], [0.016, 2.517, -7.204], [2.522, 2.498, -7.196], [5.056, 2.537, -7.166], [5.022, 7.477, -7.152], [5.033, 5.121, -7.13], [2.502, 5.093, -7.105], [0.009, 5.112, -7.087], [7.53, 7.501, -7.084], [2.524, 7.488, -7.076], [5.039, 1.236, -6.279], [0.005, 3.795, -6.273], [5.043, 3.811, -6.275], [2.52, 3.787, -6.276], [7.544, 1.254, -6.258], [2.536, 1.238, -6.245], [5.032, 6.304, -6.166], [2.495, 6.288, -6.146], [0.007, 6.304, -6.141], [6.296, 3.781, -5.366], [3.781, 3.785, -5.371], [1.262, 3.78, -5.366], [1.261, 1.26, -5.352], [3.789, 1.255, -5.356], [6.29, 1.263, -5.365], [3.773, 6.293, -5.302], [6.291, 6.305, -5.297], [1.254, 6.298, -5.281], [3.783, 2.525, -4.468], [6.291, 2.52, -4.465], [1.257, 2.525, -4.464], [6.295, 5.037, -4.446], [3.776, 5.033, -4.443], [6.293, 7.564, -4.442], [3.778, 7.554, -4.441], [1.258, 5.033, -4.439], [1.259, 0.007, -4.435], [0.0, 0.0, -3.561], [0.0, 2.518, -3.561], [0.0, 5.036, -3.561], [2.518, 0.0, -3.561], [2.518, 2.518, -3.561], [2.518, 5.036, -3.561], [5.036, 0.0, -3.561], [5.036, 2.518, -3.561], [5.036, 5.036, -3.561], [0.0, 1.259, -2.67], [0.0, 3.777, -2.67], [0.0, 6.294, -2.67], [2.518, 1.259, -2.67], [2.518, 3.777, -2.67], [2.518, 6.294, -2.67], [5.036, 1.259, -2.67], [5.036, 3.777, -2.67], [5.036, 6.294, -2.67], [1.259, 6.294, -1.78], [1.259, 1.259, -1.78], [1.259, 3.777, -1.78], [3.777, 6.294, -1.78], [3.777, 1.259, -1.78], [3.777, 3.777, -1.78], [6.294, 6.294, -1.78], [6.294, 1.259, -1.78], [6.294, 3.777, -1.78], [1.259, 7.553, -0.89], [1.259, 2.518, -0.89], [1.259, 5.036, -0.89], [3.777, 7.553, -0.89], [3.777, 2.518, -0.89], [3.777, 5.036, -0.89], [6.294, 7.553, -0.89], [6.294, 2.518, -0.89], [6.294, 5.036, -0.89], [2.518, 5.036, 0.0], [2.518, 0.0, 0.0], [2.518, 2.518, 0.0], [5.036, 5.036, 0.0], [5.036, 0.0, 0.0], [5.036, 2.518, 0.0], [7.553, 5.036, 0.0], [7.553, 0.0, 0.0], [7.553, 2.518, 0.0], [2.518, 6.294, 0.89], [2.518, 1.259, 0.89], [2.518, 3.777, 0.89], [5.036, 6.294, 0.89], [5.036, 1.259, 0.89], [5.036, 3.777, 0.89], [7.553, 6.294, 0.89], [7.553, 1.259, 0.89], [7.553, 3.777, 0.89], [3.777, 3.777, 1.78], [3.777, 6.294, 1.78], [3.777, 1.259, 1.78], [6.294, 3.777, 1.78], [6.294, 6.294, 1.78], [6.294, 1.259, 1.78], [1.259, 3.777, 1.78], [1.259, 6.294, 1.78], [1.259, 1.259, 1.78], [3.777, 5.036, 2.67], [3.777, 7.553, 2.67], [3.777, 2.518, 2.67], [6.294, 5.036, 2.67], [6.294, 7.553, 2.67], [6.294, 2.518, 2.67], [1.259, 5.036, 2.67], [1.259, 7.553, 2.67], [1.259, 2.518, 2.67], [5.036, 2.518, 3.561], [5.036, 5.036, 3.561], [5.036, 0.0, 3.561], [7.553, 2.518, 3.561], [7.553, 5.036, 3.561], [7.553, 0.0, 3.561], [2.518, 2.518, 3.561], [2.518, 5.036, 3.561], [2.518, 0.0, 3.561], [5.03, 6.295, 4.449], [-0.0, 3.776, 4.447], [2.518, 1.259, 4.451], [2.521, 3.775, 4.448], [5.036, 3.776, 4.448], [5.031, 1.258, 4.45], [0.001, 1.258, 4.449], [0.005, 6.294, 4.45], [2.517, 6.294, 4.452], [6.29, 1.264, 5.328], [6.291, 3.773, 5.329], [6.295, 6.296, 5.327], [1.269, 3.784, 5.335], [3.77, 1.258, 5.346], [3.77, 6.297, 5.346], [3.774, 3.782, 5.342], [1.266, 1.264, 5.343], [1.266, 6.289, 5.347], [6.291, 7.557, 6.207], [6.289, 2.518, 6.214], [6.293, 5.033, 6.206], [1.273, 5.027, 6.239], [3.773, 2.517, 6.236], [3.77, 7.551, 6.241], [1.26, 0.006, 6.232], [1.266, 2.528, 6.229], [3.775, 5.043, 6.239], [7.551, 5.026, 7.085], [7.543, 0.013, 7.092], [7.551, 2.526, 7.093], [5.038, 7.545, 7.109], [5.036, 2.509, 7.107], [5.039, 5.049, 7.108], [2.522, 2.524, 7.153], [2.517, 0.008, 7.156], [2.53, 5.036, 7.159], [7.55, 6.284, 7.931], [5.038, 3.8, 7.968], [7.543, 3.754, 7.985], [5.061, 1.216, 7.988], [7.532, 1.306, 7.982], [5.043, 6.304, 8.017], [2.504, 6.298, 8.06], [2.517, 1.268, 8.058], [2.542, 3.779, 8.064], [6.34, 6.307, 8.843], [6.267, 3.764, 8.86], [1.186, 6.293, 8.886], [1.252, 3.795, 8.911], [3.838, 1.241, 8.922], [6.3, 1.257, 8.918], [1.208, 1.262, 8.928], [3.845, 3.781, 8.948], [3.788, 6.292, 8.987], [6.333, 5.043, 9.67], [1.204, 2.536, 9.717], [1.142, 5.053, 9.727], [3.811, 0.006, 9.749], [4.203, 2.485, 9.725], [0.826, 7.541, 9.74], [6.685, 7.543, 9.746], [5.877, 2.528, 9.769], [3.936, 5.029, 9.915], [7.452, 5.004, 10.487], [5.26, 5.072, 10.53], [1.045, 2.597, 10.932], [3.733, 7.512, 11.027], [3.724, 2.434, 11.023], [6.288, 7.53, 11.03], [1.199, 7.464, 11.065], [3.299, 4.933, 11.11], [6.189, 2.646, 11.114], [1.49, 5.45, 11.931], [3.758, 1.092, 12.309], [7.401, 1.219, 12.254], [4.732, 3.807, 12.388], [2.186, 3.071, 13.509], [3.027, 7.0, 13.981], [5.651, 1.839, 14.627], [0.754, 6.702, 14.67], [2.955, 4.746, 15.03], [0.233, 3.892, 15.366], [2.838, 1.621, 15.772], [5.438, 6.573, 15.603], [4.974, 3.746, 15.827], [-0.017, 1.075, 15.818], [3.308, 6.968, 17.376], [0.783, 2.432, 17.727], [6.381, 4.492, 17.748], [5.541, 1.683, 17.861], [3.219, 4.204, 18.072], [0.529, 6.9, 18.052], [5.24, 6.388, 18.537], [2.703, 1.355, 18.554], [0.872, 4.572, 19.592], [6.009, 7.797, 20.326], [4.084, 2.168, 20.315], [3.253, 6.896, 20.553], [0.833, 1.907, 20.64], [5.78, 4.563, 20.666], [2.815, 4.054, 20.99], [0.375, 6.505, 20.929], [6.236, 2.45, 22.47]]}}], "notes_on_the_results": {"notes": ["the search could add or remove atoms at the chemical potentials given, as if from a reservoir, and the interface energy includes what that gained; had the two crystals been their only source, with pure elements left over, the same cells would give −3.40 J/m², or less if those elements reacted in turn"]}, "run_times": ["structure search with the learned potential PET-MAD (250 atoms): 1,679 s on 16 vCPUs (Intel Xeon).", "r²SCAN relaxation in our DFT code (250 atoms): 1,585 s on 16 vCPUs (AMD EPYC).", "r²SCAN single point in our DFT code (250 atoms): 888 s on 16 vCPUs (AMD EPYC)."]}